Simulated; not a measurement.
{"formula": "Ba4Sr3Mg", "space_group": "P4/mmm", "property": "magnetic ground state among collinear orders", "method": {"name": "r²SCAN", "program": "dft", "known_error": "On metals with no moment on V to Ni or in an f shell in our tests, it told rightly whether a magnet has a net moment or is an antiferromagnet in 4 of 7, gave moments to 7 of 18 that have no magnetic order, and made weak magnets' moments several times too large. Its competing phases and elements may have used any of our builds. Put on one zero, their energies agreed within 0.13 meV per atom in nine of ten, but about one magnetic run in fifty ended in another state."}, "notes": ["The moments are spins alone, and a site's is that within a sphere whose radius is about 0.4 of its atom's shortest bond.", "A label such as Ba1 counts that element's sites, in the structure's order."], "caution": "Some of these results are doubtful; see the notes after them.", "values": {"magnetic_order": "ferrimagnetic", "kind_of_order_is_decided_in_this_method": false, "net_moment_μB_per_formula_unit": 0.24, "magnetisation_T": 0.006, "site_moments_μB": {"Ba1": -0.07, "Ba2": 0.03, "Mg": 0.12}, "spin_polarisation_at_fermi_level_percent": -15, "list_of_orders": [{"order": "weak moments", "energy_meV_per_magnetic_atom": 0}, {"order": "no moments", "energy_meV_per_magnetic_atom": 63}]}, "structure": {"cell": {"a": 4.305, "c": 24.77}, "sites": [["Ba", "2g", 0, 0, 0.1369], ["Ba", "2g", 0, 0, 0.4115], ["Sr", "1c", 0.5, 0.5, 0], ["Sr", "2h", 0.5, 0.5, 0.2716], ["Mg", "1d", 0.5, 0.5, 0.5]], "relaxed_in": "r²SCAN", "starting_structure": "a calculated one from the Alexandria database"}, "ground_state": {"method": "r²SCAN", "program": "dft", "energy_above_hull_meV_per_atom": 16}, "notes_on_the_results": {"notes": ["By their coarse meshes of k-points, the list's energies can be several meV off.", "The polarisation is averaged over about 0.1 eV, and is negative since it favours the minority spin.", "The magnetic order is undecided, since a rougher run with opposed spins, which are slight within the atomic spheres, ended near or below parallel spins and wasn't followed up. The values are for the lowest of the other states. Spins are parallel out to 9.11 Å, and opposed in all of the Ba1–Mg pairs at 9.49 Å and in none of the Ba1–Ba1 pairs at 9.63 Å. DFT often gives a metal weak moments that the real one lacks, so this one's may not be real.", "No state is clearly lower than this one, of those found from eight collinear starts. The list's distances and energies, per magnetic atom, are from rougher runs with fewer k-points, on the structure relaxed from parallel spins. With the two compared states relaxed and with the full k-points, the best other state whose large spins aren't parallel, which has no moments, lies 50 meV per magnetic atom higher. One rougher run, whose opposed spins are slight within the atomic spheres, ended 3.9 meV per magnetic atom below parallel spins, and isn't counted among the other states. So parallel spins may lead by less or not at all. The atoms that count as magnetic here are half of the Ba and all of the Mg."]}}